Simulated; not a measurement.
{"formula": "BaGa2Sb2O7", "space_group": "R32", "property": "Seebeck coefficient against doping and temperature", "of": {"carriers": "electrons"}, "method": {"name": "Boltzmann equation at a constant relaxation time, on HSE06's bands with spin–orbit coupling, as our own script fitted them to its levels and r²SCAN's", "program": "The DFT code and BoltzTraP2 26.3.1", "known_error": "In our only tests with gaps over 1 eV in r²SCAN, on three oxides and TiCoSb, whose gaps reach 2.2 eV, it fell short of all 14 measured coefficients, typically by a third. Our checks add no k-points between the lines that a note describes, so a value can occasionally be off by several times what they show, above all where many bands cross near an edge, as in a supercell."}, "notes": ["Each mass is that of one parabolic band with as many electrons and the same conductivity or Seebeck coefficient.", "While one sign of carrier conducts, the coefficient depends on how the relaxation time changes with energy, and not on its length. The second set of values has scattering in proportion to the density of states, which in doped crystals missed measurements by more, nearly always falling short, and sometimes had the wrong sign.", "The highest power factor is sought among the dopings of 10¹⁷ to 10²¹ per cm³ that give the coefficient the carriers' own sign, and leave the Fermi level within 0.5 eV of the gap.", "Doping only moves the Fermi level in the static crystal's bands, which is crude at 10²¹ per cm³. Phonon drag and polarons are left out, and whether the crystal can be so doped or so heated isn't calculated.", "The remaining notes are on the crystal's structure and ground state.", "The gap in r²SCAN is typically 20 to 30% too narrow, by our tests."], "caution": "Some of these results are doubtful; see the notes after them.", "structure": {"cell": {"a": 5.519, "c": 24.686}, "sites": [["Ba", "3a", 0, 0, 0], ["Ga", "6c", 0, 0, 0.4275], ["Sb", "6c", 0, 0, 0.2226], ["O", "3b", 0, 0, 0.5], ["O", "18f", 0.0091, 0.6052, 0.9324]], "relaxed_in": "r²SCAN", "starting_structure": "a calculated one, made by putting other elements into a structure from the Materials Project or the Crystallography Open Database and relaxing it with the learned potential PET-OMat"}, "values": {"net_doping_per_cm3": [1e+18, 1e+19, 1e+20, 1e+21], "seebeck_coefficient_microvolt_per_K": {"300 K": [-608, -410, -213, -45], "600 K": [-668, -470, -272, -83], "900 K": [-701, -502, -304, -107]}, "seebeck_coefficient_with_scattering_by_density_of_states_microvolt_per_K": {"300 K": [-601, -403, -207, -39], "600 K": [-660, -462, -264, -72], "900 K": [-690, -491, -292, -92]}, "seebeck_coefficient_by_axis_microvolt_per_K": {"a": {"300 K": [-608, -410, -213, -45], "600 K": [-668, -470, -272, -83], "900 K": [-700, -502, -304, -107]}, "c": {"300 K": [null, null, null, null], "600 K": [null, null, null, null], "900 K": [null, null, null, -166]}}, "conductivity_over_relaxation_time_1e18_per_ohm_m_s": {"300 K": [0.03, 0.3, 3.0, 27], "600 K": [0.029, 0.29, 2.9, 26], "900 K": [0.027, 0.27, 2.7, 25]}, "conductivity_over_relaxation_time_by_axis_1e18_per_ohm_m_s": {"a": {"300 K": [0.045, 0.45, 4.4, 41], "600 K": [0.043, 0.43, 4.2, 39], "900 K": [0.04, 0.4, 4.0, 37]}, "c": {"300 K": [null, null, null, null], "600 K": [null, null, null, null], "900 K": [null, null, null, 0.73]}}, "fermi_level_above_the_conduction_band_bottom_eV": {"300 K": [-0.13, -0.07, 0.0, 0.16], "600 K": [-0.3, -0.18, -0.05, 0.15], "900 K": [-0.48, -0.3, -0.12, 0.14]}, "conductivity_mass_in_electron_masses": {"300 K": [0.94, 0.94, 0.95, 1.0], "600 K": [0.98, 0.98, 0.99, 1.1], "900 K": [1.0, 1.0, 1.0, 1.1]}, "seebeck_mass_in_electron_masses": {"300 K": [2.4, 2.4, 2.3, 1.5], "600 K": [1.9, 1.9, 1.9, 1.4], "900 K": [1.7, 1.7, 1.6, 1.3]}, "highest_power_factor_over_relaxation_time_1e10_W_per_m_K2_s": {"300 K": 14, "600 K": 27, "900 K": 36}, "doping_at_that_power_factor_per_cm3": {"300 K": 2e+20, "600 K": 3e+20, "900 K": 4e+20}, "seebeck_coefficient_at_that_power_factor_microvolt_per_K": {"300 K": -168, "600 K": -170, "900 K": -178}, "gap_of_these_bands_eV": 4.37}, "ground_state": {"method": "r²SCAN", "program": "dft", "energy_above_hull_meV_per_atom": 9, "magnetic_order": "none"}, "notes_on_the_results": {"notes": ["The bands are r²SCAN's, corrected by a fit to HSE06's own levels at 35 k-points. Near the edges the fit misses a point that is left out of it by about 2 meV, on average.", "The bands have a gap of 4.37 eV, against a gap of 3.66 eV in r²SCAN with spin–orbit coupling.", "Within 0.3 eV of their bottom, the conduction bands have minima at a point near k = (0.33, 0.35, 0.24) (2 valleys). Here k is in the reciprocal axes of the conventional cell. Valleys with a barrier of under 15 meV between them count as one. Where two bands cross, the interpolation can make the crossing look like a valley.", "The sums count the calculated bands' states within 1.2 eV of the band edges, with BoltzTraP2's limit on the Fermi function's argument (fd._FD_XMAX) set to 60. For the second set, our script finds the mean squared velocity at each energy in bins of 0.005 meV, on up to eight randomly shifted k-meshes.", "BoltzTraP2 interpolated the bands from 303 k-points that symmetry leaves distinct, and misses further points near the edges by about 1 meV. The crystal's lattice planes lie up to 8.2 Å apart, so each k-point near a band edge was put on a line of 16 across the zone, at right angles to those planes. As a check, the sums were repeated with lines of half as many, and with a Fourier series that is smoother from one line to the next, each time with other random shifts. That changes the given tables of Seebeck coefficients and conductivities by 1% or less, with a coefficient's size taken as at least 86 μV/K and at most 500. The values along an axis are null wherever it conducts under 2% as well as the best, since the fit's errors of a few meV can exceed the bands' own dispersion along it.", "The values without an axis are for grains of all orientations side by side. It can conduct under 5% as well along c as it does at best, so the coefficient there is of little use."]}, "run_times": {"this_property": ["r²SCAN+SOC single point with band energies, 5 runs (12 atoms, 49 k-points): from 9 s (bands at 5 k-points) to 38 s (bands at 104 k-points) on 16 vCPUs (AMD EPYC), summing to 94 s.", "r²SCAN+SOC single point with band energies (12 atoms, 49 k-points, bands at 4 k-points): 26 s on 4 vCPUs (AMD EPYC).", "Gaussian-process model of a hybrid's correction to the bands, 3 runs: 1 to 2 s each on 4 vCPUs (Intel Xeon), summing to 4 s.", "HSE06+SOC single point with band energies, 2 runs (12 atoms, 25 k-points, light settings): 3.1 min (bands at 12 k-points) and 4.0 min (bands at 18 k-points) on 16 vCPUs (AMD EPYC).", "r²SCAN+SOC single point with band energies, 2 runs (12 atoms, 49 k-points): 78 s (bands at 90 k-points) and 1.9 min (bands at 91 k-points) on 16 vCPUs (Intel Xeon).", "BoltzTraP2, band interpolation and Boltzmann transport, 3 runs (12 atoms, 14 bands): from 29 s (303 irreducible k-points) to 32 s (179 irreducible k-points) on 4 vCPUs (AMD EPYC), summing to 91 s.", "BoltzTraP2, band interpolation and search for valleys (12 atoms, 14 bands, 128 irreducible k-points): 3 s on 4 vCPUs (AMD EPYC).", "Together these used 3.3 vCPU-hours."]}}